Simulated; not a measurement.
{"formula": "Pb(XeF2)3(PF6)2", "space_group": "C2/m", "property": "electric field gradients and quadrupole couplings", "method": {"name": "r²SCAN+rVV10", "program": "dft", "known_error": "In our tests on 74 crystals, 83 quadrupole couplings of various elements lay typically 10% from the measured ones, and within 25% four times in five, though small ones can be far off."}, "notes": ["The gradients are for atoms at rest. Vzz is the tensor's principal value of largest size. A coupling is the size of eQVzz/h, for the isotope's tabulated quadrupole moment Q (Stone, IAEA, INDC(NDS)-0833, 2021). A site's number counts its element's sites in the structure's order.", "Spin–orbit coupling is left out, which can move the gradients at and beside Pb and Xe. In our tests it moved some heavy elements' by next to nothing, and Bi's in Bi₂Se₃ by over half.", "We haven't compared a gradient at Pb with measurement, so the known error doesn't cover it.", "The remaining notes are on the crystal's structure and ground state.", "Without spin–orbit coupling, the gap in r²SCAN+rVV10 of a halide of Tl or Pb is typically about 10% too narrow.", "With spin–orbit coupling a gap in r²SCAN+rVV10 is usually too narrow, so it needn't be nearer the real one than the gap without."], "caution": "The crystal's structure or ground state is in some doubt; see the notes after the results.", "structure": {"cell": {"a": 12.204, "b": 11.957, "c": 10.557, "beta": 99.57}, "sites": [["Pb", "4i", 0.2148, 0, 0.7191], ["P", "4e", 0.25, 0.25, 0], ["P", "4i", 0.2974, 0, 0.4022], ["Xe", "2a", 0, 0, 0], ["Xe", "2b", 0, 0.5, 0], ["Xe", "8j", 0.0563, 0.2383, 0.334], ["F", "4i", 0.0333, 0, 0.8187], ["F", "4i", 0.1842, 0, 0.475], ["F", "4i", 0.2153, 0, 0.2673], ["F", "4i", 0.3717, 0, 0.5463], ["F", "4i", 0.4052, 0, 0.3364], ["F", "4i", 0.4198, 0, 0.8174], ["F", "8j", 0.078, 0.1509, 0.6308], ["F", "8j", 0.1343, 0.2383, 0.0537], ["F", "8j", 0.1843, 0.3017, 0.8695], ["F", "8j", 0.1931, 0.321, 0.3064], ["F", "8j", 0.2037, 0.3657, 0.5931], ["F", "8j", 0.2329, 0.1233, 0.9382]], "relaxed_in": "r²SCAN+rVV10", "starting_structure": "a measured one from the Crystallography Open Database"}, "values": {"sites": {"Pb": {"Vzz_1e21_V_per_m2": 5.55, "asymmetry": 0.17}, "P1": {"Vzz_1e21_V_per_m2": 2.49, "asymmetry": 0.57}, "P2": {"Vzz_1e21_V_per_m2": 1.12, "asymmetry": 0.73}, "Xe1": {"Vzz_1e21_V_per_m2": 257, "asymmetry": 0.0, "Vzz_axis": "towards a neighbouring F", "isotope": "131Xe", "quadrupole_coupling_size_MHz": 709, "highest_NQR_line_MHz": 355}, "Xe2": {"Vzz_1e21_V_per_m2": 253, "asymmetry": 0.0, "Vzz_axis": "towards a neighbouring F", "isotope": "131Xe", "quadrupole_coupling_size_MHz": 697, "highest_NQR_line_MHz": 348}, "Xe3": {"Vzz_1e21_V_per_m2": 254, "asymmetry": 0.02, "Vzz_axis": "towards a neighbouring F", "isotope": "131Xe", "quadrupole_coupling_size_MHz": 701, "highest_NQR_line_MHz": 351}, "F1": {"Vzz_1e21_V_per_m2": 22.8, "asymmetry": 0.05}, "F2": {"Vzz_1e21_V_per_m2": 17.3, "asymmetry": 0.19}, "F3": {"Vzz_1e21_V_per_m2": 19.6, "asymmetry": 0.01}, "F4": {"Vzz_1e21_V_per_m2": 18.3, "asymmetry": 0.12}, "F5": {"Vzz_1e21_V_per_m2": 19.2, "asymmetry": 0.01}, "F6": {"Vzz_1e21_V_per_m2": 22.9, "asymmetry": 0.09}, "F7": {"Vzz_1e21_V_per_m2": 22.9, "asymmetry": 0.09}, "F8": {"Vzz_1e21_V_per_m2": 19.3, "asymmetry": 0.07}, "F9": {"Vzz_1e21_V_per_m2": 19.6, "asymmetry": 0.05}, "F10": {"Vzz_1e21_V_per_m2": 24.9, "asymmetry": 0.03}, "F11": {"Vzz_1e21_V_per_m2": 19.1, "asymmetry": 0.05}, "F12": {"Vzz_1e21_V_per_m2": 19.0, "asymmetry": 0.02}}}, "ground_state": {"method": "r²SCAN+rVV10", "program": "dft", "energy_above_hull_meV_per_atom": 0, "magnetic_order": "none"}, "notes_on_the_results": {"notes": ["By Löwdin's projections, Xe1's p orbital along the axis of Vzz holds 0.76 electrons, and the two across it 1.99 each on average; Xe2's p orbital along the axis of Vzz holds 0.77 electrons, and the two across it 1.99 each on average; Xe3's p orbital along the axis of Vzz holds 0.77 electrons, and the two across it 1.99 each on average. These counts move charge from anions to cations, so they compare only between sites with like neighbours, and to about 0.03 electron. In our tests such counts followed large changes of a gradient, but not always those of about 10%.", "The remaining notes are on the crystal's structure and ground state.", "The ground state's band edges weren't searched for again with spin–orbit coupling, so its gap with that may be too wide."]}, "run_times": {"this_property": ["r²SCAN+rVV10 single point with electric field gradients (48 atoms, 60 k-points): 40 s on 16 vCPUs (AMD EPYC).", "r²SCAN+rVV10 single point (48 atoms, 60 k-points): 57 s on 16 vCPUs (AMD EPYC).", "Together these used 26 vCPU-minutes."]}}